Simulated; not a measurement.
{"formula": "K2ScPaTe4", "space_group": "P2/m", "property": "magnetic ground state among collinear orders", "method": {"name": "r²SCAN+rVV10", "program": "dft", "known_error": "On compounds of Ce, Yb and the actinides in our tests, it told rightly whether a magnet has a net moment or is an antiferromagnet in 29 of 41, and gave moments to 30 of 43 that have no magnetic order. Its competing phases and elements may have used any of our builds. Put on one zero, their energies agreed within 0.13 meV per atom in nine of ten, but about one magnetic run in fifty ended in another state."}, "notes": ["The moments are spins alone, and a site's is that within a sphere whose radius is about 0.4 of its atom's shortest bond.", "A label such as Te2 counts that element's sites, in the structure's order.", "The values with spin–orbit coupling rest on a further run, with no atom moved and the spins started along c. All the others leave it out.", "Few compounds of Pa have been made, so a missing competing phase is likelier than usual.", "A partly filled 5f shell has several states in r²SCAN, and a calculation can end in one that is up to 0.1 eV per atom above the lowest, with another gap and another ranking of the magnetic orders. In our tests, r²SCAN's volumes for metals with moments on uranium, plutonium or americium ran from 6% too small to 15% too large.", "DFT can miss strong correlation in the 5f bands of protactinium, so the real states at the Fermi level may be quite different.", "r²SCAN+rVV10 can give a metal moments that are too large, or that the real one lacks, and can choose the wrong order."], "caution": "Some of these results are doubtful; see the notes after them.", "values": {"magnetic_order": "antiferromagnetic", "kind_of_order_is_decided_in_this_method": false, "net_moment_μB_per_formula_unit": 0.0, "site_moments_μB": {"Sc": [0.2, -0.2], "Pa": [1.36, -1.36], "Te2": [0.03, -0.03]}, "with_spin_orbit": {"sizes_of_spin_moments_μB": {"Sc": 0.21, "Pa": 1.23}}, "without_it_on_the_same_k_points": {"sizes_of_spin_moments_μB": {"Sc": 0.2, "Pa": 1.37}}, "list_of_orders": [{"order": "the ground state's order (spins opposed in none of the Pa–Pa pairs at 4.33 Å, none at 7.61 Å and all at 8.57 Å)", "energy_meV_per_magnetic_atom": -3.7}, {"order": "spins opposed in none of the Pa–Pa pairs at 4.33 Å, none at 7.61 Å and half at 8.57 Å", "energy_meV_per_magnetic_atom": -1.9}, {"order": "parallel spins", "energy_meV_per_magnetic_atom": 0}, {"order": "spins opposed in none of the Pa–Pa pairs at 4.33 Å, all at 7.61 Å and none at 8.57 Å", "energy_meV_per_magnetic_atom": 41}, {"order": "spins opposed in all of the Pa–Pa pairs at 4.33 Å, all at 7.61 Å and none at 8.57 Å", "energy_meV_per_magnetic_atom": 133}]}, "structure": {"cell": {"a": 7.606, "b": 4.329, "c": 8.566, "beta": 106.7}, "sites": [["K", "1a", 0, 0, 0], ["K", "1e", 0.5, 0.5, 0], ["Sc", "1f", 0, 0.5, 0.5], ["Pa", "1g", 0.5, 0, 0.5], ["Te", "2m", 0.2231, 0, 0.7055], ["Te", "2n", 0.2484, 0.5, 0.2847]], "relaxed_in": "r²SCAN+rVV10", "starting_structure": "a calculated one from the Alexandria database"}, "ground_state": {"method": "r²SCAN+rVV10", "program": "dft", "energy_above_hull_meV_per_atom": 23}, "notes_on_the_results": {"notes": ["By their coarse meshes of k-points, the list's energies can be several meV off.", "The moments on protactinium are the spins alone, without the orbital moment, which opposes the spin and is usually as large or larger. The real moments on protactinium, and their order, may be quite different, and in many such metals they vanish.", "The magnetic order is undecided, since the lowest states are too close to rank with confidence. One of them has a net moment of 2.0 μB per formula unit, and the values are for another. Spins are parallel out to 7.61 Å, and opposed in all of the Pa–Pa pairs at 8.57 Å and in none at 8.66 Å. The spins form alternating (001) layers, 8.2 Å apart.", "This is the lowest state found from ten collinear starts. The list's distances and energies, per Pa, are from rougher runs with fewer k-points, on the structure relaxed from parallel spins. With the full k-points, and relaxed only where that promised a gain, this state lies 2.8 meV per Pa below parallel spins. Relaxing this order promised next to no gain, so its structure is the one to which the parallel start relaxed. The list leaves out further states, from +44 up.", "Spin–orbit coupling takes the ground state's density of states at the Fermi level from 0.32 to 0.39 per eV per atom."]}}